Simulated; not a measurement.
{"formula": "Ba2MnScTe5", "space_group": "Cmc2_1", "property": "magnetic moments under pressure", "method": {"name": "r²SCAN+rVV10, from cells of slightly less and more volume with the shape and atoms relaxed, at 0 K", "program": "dft", "known_error": "In our tests of r²SCAN on three strongly magnetic metals, the net moment's fall with pressure was within 12% of the measured one in two of them, but three times too small in YFe₂, and in 29 crystals whose d ln m/d ln V was 1 or more, another meta-GGA found no magnetic order in half, and typically differed by a factor of two in the rest."}, "notes": ["The values leave out spin–orbit coupling.", "The remaining notes are on the crystal's structure and ground state.", "r²SCAN+rVV10 can give a metal moments that are too large, or that the real one lacks, and can choose the wrong order."], "structure": {"cell": {"a": 4.462, "b": 19.718, "c": 13.869}, "sites": [["Ba", "4a", 0, 0.1247, 0], ["Ba", "4a", 0, 0.1256, 0.3668], ["Mn", "4a", 0, 0.4377, 0.1038], ["Sc", "4a", 0, 0.2, 0.6982], ["Te", "4a", 0, 0.0439, 0.7067], ["Te", "4a", 0, 0.3065, 0.0505], ["Te", "4a", 0, 0.3016, 0.3355], ["Te", "4a", 0, 0.3442, 0.6837], ["Te", "4a", 0, 0.4993, 0.9369]], "relaxed_in": "r²SCAN+rVV10", "starting_structure": "a calculated one from the Alexandria database"}, "values": {"log_moment_slope_with_log_volume": 0.22, "hydrostatic_bulk_modulus_GPa": 31.5}, "ground_state": {"method": "r²SCAN+rVV10", "program": "dft", "energy_above_hull_meV_per_atom": 48, "magnetic_order": "ferromagnetic"}, "notes_on_the_results": {"notes": ["With 2% less and more volume (steps of 0.02 in ln V), and the shape and atoms relaxed, in the same magnetic order, the pressure changes by +0.66 and −0.60 GPa, which is a bulk modulus of 31.5 GPa. Each 1% of volume changes a by 0.18%, b by 0.54% and c by 0.27%.", "The integral of the spin density's size, which is 0.56 μB per atom, changes by −0.44% when squeezed and by +0.44% when stretched, so d ln m/d ln V is 0.22. The net moment doesn't change."]}, "run_times": {"this_property": ["r²SCAN+rVV10 relaxation in a fixed cell, 8 runs (18 atoms, 160 k-points, spin-polarised): from 78 s (1 step) to 3.3 min (5 steps) on 16 vCPUs, summing to 17 min."]}}